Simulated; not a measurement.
{"property": "hyperfine couplings of a paramagnetic defect, as ESR and ENDOR would see them", "host": "diamond", "formula": "C", "defect": "Be on a site of C next to Be on a site of C", "symbol": "Be_C–Be_C", "charge": 1, "spin_S": "1/2", "method": "Every coupling is calculated by DFT, and not measured, in the plane-wave PAW program VASP 6.6.1 (a patched build), with the tensors as in Szász, Hornos, Marsman and Gali (Phys. Rev. B 88, 075202). Each is under its method's name: the screened hybrid HSE06; DD-PBE0, an unscreened hybrid with a share of 1/ε∞ = 0.173 of exact exchange (with ε∞ from r²SCAN in our DFT code); the meta-GGA r²SCAN; or the GGA PBEsol. With less exact exchange a trapped carrier tends to spread further. The cell has 216 sites, on r²SCAN's lattice from our DFT code, with the Γ point alone, a cutoff of 400 eV and the PAW files Be_sv and C. The starting structure and the spin came from an earlier search over sites, shapes and spins, in r²SCAN and HSE06 in our DFT code. That state was first relaxed more tightly in HSE06 in that program. HSE06 relaxed it at that spin, aiming at forces under 0.05 eV/Å. Each method was then made self-consistent at that one structure and spin, from HSE06's orbitals. The contact term includes VASP's perturbative term for the core's polarisation at C, which VASP finds with a GGA's potential in every method. The calculation is scalar-relativistic, with no spin–orbit coupling, and so has no g shift and no orbital term. It has no vibrations either. Nuclear spins, moments and abundances are from EasySpin's table, after Stone (IAEA INDC(NDS)-0658 and 0650).", "lab_check": "For nuclei other than transition-metal guests' own, the method passed its check against 73 measured couplings of 45 centres: HSE06's median error in a coupling's size was 7%, with 65 within 30%. DD-PBE0's was 7%, r²SCAN's 10% and PBEsol's 19%. HSE06's median error in 16 measured quadrupole couplings' sizes was 8%, and 58 of 71 centres had the point group of their source's model. Signs weren't checked, and many of the measured values were read from abstracts or from others' tables. Another 8 measured centres have no finished calculation.", "known_error": "In tests in HSE06 on a few centres, the largest coupling of the atom with the most spin changed by up to 7% in a cell twice as large (5 centres, in SiC, AlN, Si₃N₄ and HfO₂), by up to 3% with a higher cutoff and finer grids (9 centres), and by under 1% when relaxed further (10). In the first two of those tests, weaker couplings changed by up to 11% and 6%. All of those were at the Γ point. For five more centres in smaller cells of InGaZnO₄, In₂O₃ and ZnO, three of them at a mean-value point, the higher cutoff and finer grids changed none by over 4%. In narrower gaps the spin reaches further, and the errors are larger: for Se⁺ in Si, in PBEsol, 512 sites on a mesh changed the nearest Si's coupling by about 20%, and a weaker one by over a factor of two. Each PAW file was tested on a few small radicals or free ions, against all-electron X2C in PySCF in the same functional, with the coupling's operator by our own code. Each isotope below has VASP's error in a for the worst test with s-like spin, and for the worst with pure p or d spin, whose a comes from polarisation alone, where there was such a test. Those errors are percentages of the all-electron HSE06 value, and a positive one lies on the side away from zero. With p or d spin, much of r²SCAN's and PBEsol's difference from HSE06 in a is this error in the core's treatment, so b and the atoms' spins compare the functionals more fairly. The field gradients weren't tested in that way. Quadrupole couplings of B, Zn, Ga, Ge and In may be somewhat off. Searching 61 defects again, with three times the random moves, found a lower state at 7 of their 183 stable charges (4%).", "definitions": "Couplings are for H = S·A·I, with the state's whole spin S, and include the sign of the isotope's magnetic moment. The isotropic part a is the contact term. The axial part b is half of the dipolar principal value of largest size, so an axial tensor has a + 2b along its axis and a − b across it. At g = 2, 28.0 MHz splits a line by 1 mT. Vzz is the electric field gradient's principal value of largest size, and η is |Vxx − Vyy|/|Vzz|. In the methods other than HSE06, b and Vzz are from the principal values whose axes lie nearest to HSE06's. An atom's spin is the net spin, in electrons, of all the space that is nearer to it than to any other atom, so a vacancy's is shared among its neighbours. The parts by angular momentum are those within its PAW sphere, which misses much of a diffuse orbital and can take in some of a neighbour's. Places are in Å from the defect's middle. They and the axes are in the Cartesian frame of the primitive cell below. A small v is a vacancy.", "notes": ["The quadrupole coupling of Be may be somewhat too large, through its PAW file.", "In r²SCAN the a of Be is a little rough. ", "Another structure, with the spin shared otherwise, is about as low in HSE06."], "structure_in_HSE06": {"in_words": "One Be lies 0.48 Å from a 4-fold site of C, with 6 C at 1.82 to 2.24 Å and 1 Be at 1.83 Å. One Be lies 0.76 Å from a 4-fold site of C, with 6 C at 1.61 to 1.97 Å and 1 Be at 1.83 Å. Those two atoms are 1.83 Å apart.", "atoms_as_element_x_y_z_spin": ["Be 0.56 -0.51 0.51 0.08", "Be -0.56 0.51 -0.51 0.02", "C -1.03 1.02 0.94 0.05", "C -1.02 -0.94 -1.01 0.05", "C 0.92 1.00 -1.00 -0.01", "C 1.71 -1.75 -0.16 0.26", "C 1.71 0.16 1.75 0.26", "C -0.18 -1.75 1.75 0.02", "C -1.89 0.05 -1.87 0.00", "C -1.90 1.88 -0.05 0.00", "C -0.08 1.87 -1.86 0.00"]}, "spin_on_all_atoms_by_element": {"HSE06": {"Be": 0.09, "C": 0.91}, "DD-PBE0": {"Be": 0.09, "C": 0.91}, "r²SCAN": {"Be": 0.08, "C": 0.92}, "PBEsol": {"Be": 0.09, "C": 0.91}}, "isotopes": {"⁹Be": {"I": "3/2", "γ/2π_MHz/T": -5.983, "Q_barn": 0.0529, "natural_abundance_percent": 100.0, "tests_on_radicals": {"with s-like spin": {"all_electron_a_in_HSE06_MHz": -180, "VASP's_error_percent": {"HSE06": 0, "r²SCAN": -8, "PBEsol": 1}}, "VASP's_error_in_b_in_HSE06_percent": -4}}, "¹³C": {"I": "1/2", "γ/2π_MHz/T": 10.708, "natural_abundance_percent": 1.07, "tests_on_radicals": {"with s-like spin": {"all_electron_a_in_HSE06_MHz": 288, "VASP's_error_percent": {"HSE06": 1, "r²SCAN": 9, "PBEsol": 5}}, "with pure p spin": {"all_electron_a_in_HSE06_MHz": 83.2, "VASP's_error_percent": {"HSE06": 5, "r²SCAN": 40, "PBEsol": 19}}, "VASP's_error_in_b_in_HSE06_percent": 3}}}, "about_the_shells": "No symmetry was imposed on the runs. The approximate point group has those of the crystal's operations that keep the nearby atoms within 0.07 Å (0.2 Å in a flexible network, if its bonds match), and the main spins and their couplings within 15%, in HSE06 or on a mesh if one was run. Spins and tensors are averaged over it, since the supercell and its k-point often have less symmetry than the defect. Where they split like nuclei by more than that, the group found is too low. A shell is the nuclei of one element that lie about as far from the defect's middle and whose principal values match within about 5% of the largest, by symmetry or by chance. Its values are their mean, and its place, neighbours and axis are those of one of them. Only the defect's own atoms, those with the most spin and the most strongly coupled are given, and none that lies nearly as close to the defect's image in the next cell. The values are for one frozen structure, whose spin can be gathered on fewer atoms than ESR finds. A real centre that hops or tunnels between like distortions shows their average, and one on another of the host's sites may differ.", "approximate_point_group": "Cs", "shells": [{"nucleus": "⁹Be", "count": 1, "role": "the defect's own", "place_Å": "0.56 -0.51 0.51", "from_the_nearest_atom_with_the_most_spin_Å": 1.82, "neighbours": "3 C at 1.82 to 1.90 Å and 1 Be at 1.83 Å", "spin_on_each_atom": {"HSE06": 0.075, "DD-PBE0": 0.071, "r²SCAN": 0.058, "PBEsol": 0.062}, "spin_in_its_sphere_in_HSE06": {"s": -0.005, "p": 0.052}, "isotropic_a_MHz": {"HSE06": 8.04, "DD-PBE0": 6.73, "r²SCAN": 9.82, "PBEsol": 3.56}, "axial_b_MHz": {"HSE06": -1.88, "DD-PBE0": -1.78, "r²SCAN": -1.59, "PBEsol": -1.51}, "principal_values_in_HSE06_MHz": [11.3, 8.51, 4.27], "axis_of_b_in_HSE06": "0.00 0.71 0.71", "quadrupole_coupling_eQVzz/h_MHz": {"HSE06": 0.36, "DD-PBE0": 0.36, "r²SCAN": 0.35, "PBEsol": 0.36}, "η_in_HSE06": 0.1}, {"nucleus": "⁹Be", "count": 1, "role": "the defect's own", "place_Å": "-0.56 0.51 -0.51", "from_the_nearest_atom_with_the_most_spin_Å": 3.23, "neighbours": "6 C at 1.61 to 1.97 Å and 1 Be at 1.83 Å", "spin_on_each_atom": {"HSE06": 0.017, "DD-PBE0": 0.02, "r²SCAN": 0.02, "PBEsol": 0.025}, "spin_in_its_sphere_in_HSE06": {"p": 0.02}, "isotropic_a_MHz": {"HSE06": 0.47, "DD-PBE0": 0.47, "r²SCAN": 0.82, "PBEsol": 0.69}, "axial_b_MHz": {"HSE06": -0.98, "DD-PBE0": -1.01, "r²SCAN": -0.97, "PBEsol": -1.03}, "principal_values_in_HSE06_MHz": [1.77, -1.49, 1.14], "axis_of_b_in_HSE06": "0.00 0.71 0.71", "quadrupole_coupling_eQVzz/h_MHz": {"HSE06": 1.71, "DD-PBE0": 1.7, "r²SCAN": 1.66, "PBEsol": 1.66}, "η_in_HSE06": 0.39}, {"nucleus": "¹³C", "count": 2, "role": "the one with the most spin in HSE06", "place_Å": "1.71 -1.75 -0.16", "neighbours": "3 C at 1.51 to 1.53 Å and 1 Be at 1.82 Å", "spin_on_each_atom": {"HSE06": 0.256, "DD-PBE0": 0.237, "r²SCAN": 0.22, "PBEsol": 0.185}, "spin_in_its_sphere_in_HSE06": {"s": 0.016, "p": 0.166}, "isotropic_a_MHz": {"HSE06": 77.7, "DD-PBE0": 69.3, "r²SCAN": 76.3, "PBEsol": 49.5}, "core's_part_of_a_in_HSE06_MHz": -34.4, "axial_b_MHz": {"HSE06": 30.6, "DD-PBE0": 28.4, "r²SCAN": 26.9, "PBEsol": 22.0}, "principal_values_in_HSE06_MHz": [139, 47.4, 46.8], "axis_of_b_in_HSE06": "-0.53 0.59 0.61"}, {"nucleus": "¹³C", "count": 2, "place_Å": "-1.02 -0.94 -1.01", "from_the_nearest_atom_with_the_most_spin_Å": 2.98, "neighbours": "3 C at 1.50 to 1.58 Å and 1 Be at 1.61 Å", "spin_on_each_atom": {"HSE06": 0.046, "DD-PBE0": 0.049, "r²SCAN": 0.051, "PBEsol": 0.051}, "spin_in_its_sphere_in_HSE06": {"s": 0.003, "p": 0.033}, "isotropic_a_MHz": {"HSE06": 17.1, "DD-PBE0": 16.5, "r²SCAN": 18.9, "PBEsol": 14.2}, "core's_part_of_a_in_HSE06_MHz": -6.95, "axial_b_MHz": {"HSE06": 6.5, "DD-PBE0": 6.8, "r²SCAN": 7.17, "PBEsol": 6.89}, "principal_values_in_HSE06_MHz": [30.1, 11.1, 10.1], "axis_of_b_in_HSE06": "0.50 0.56 0.66"}, {"nucleus": "¹³C", "count": 1, "place_Å": "-0.18 -1.75 1.75", "from_the_nearest_atom_with_the_most_spin_Å": 2.69, "neighbours": "3 C at 1.50 to 1.51 Å and 1 Be at 1.90 Å", "spin_on_each_atom": {"HSE06": 0.024, "DD-PBE0": 0.022, "r²SCAN": 0.03, "PBEsol": 0.013}, "spin_in_its_sphere_in_HSE06": {"s": 0.002, "p": 0.015}, "isotropic_a_MHz": {"HSE06": 15.0, "DD-PBE0": 12.3, "r²SCAN": 14.9, "PBEsol": 4.17}, "core's_part_of_a_in_HSE06_MHz": -2.96, "axial_b_MHz": {"HSE06": 2.46, "DD-PBE0": 2.23, "r²SCAN": 3.11, "PBEsol": 1.01}, "principal_values_in_HSE06_MHz": [19.9, 13.5, 11.6], "axis_of_b_in_HSE06": "0.63 0.55 -0.55"}, {"nucleus": "¹³C", "count": 4, "place_Å": "1.68 -3.50 -1.88", "from_the_nearest_atom_with_the_most_spin_Å": 2.45, "neighbours": "4 C at 1.53 to 1.54 Å", "spin_on_each_atom": {"HSE06": 0.024, "DD-PBE0": 0.023, "r²SCAN": 0.023, "PBEsol": 0.02}, "spin_in_its_sphere_in_HSE06": {"s": 0.002, "p": 0.017}, "isotropic_a_MHz": {"HSE06": 11.7, "DD-PBE0": 10.6, "r²SCAN": 12.2, "PBEsol": 8.13}, "core's_part_of_a_in_HSE06_MHz": -3.52, "axial_b_MHz": {"HSE06": 3.58, "DD-PBE0": 3.42, "r²SCAN": 3.46, "PBEsol": 2.93}, "principal_values_in_HSE06_MHz": [18.8, 8.16, 8.07], "axis_of_b_in_HSE06": "-0.42 0.65 0.64"}, {"nucleus": "¹³C", "count": 2, "place_Å": "3.46 -3.48 -0.09", "from_the_nearest_atom_with_the_most_spin_Å": 2.46, "neighbours": "4 C at 1.54 to 1.56 Å", "spin_on_each_atom": {"HSE06": 0.02, "DD-PBE0": 0.019, "r²SCAN": 0.019, "PBEsol": 0.017}, "spin_in_its_sphere_in_HSE06": {"s": 0.002, "p": 0.015}, "isotropic_a_MHz": {"HSE06": 10.2, "DD-PBE0": 9.26, "r²SCAN": 10.8, "PBEsol": 7.08}, "core's_part_of_a_in_HSE06_MHz": -3.07, "axial_b_MHz": {"HSE06": 3.01, "DD-PBE0": 2.89, "r²SCAN": 2.91, "PBEsol": 2.49}, "principal_values_in_HSE06_MHz": [16.2, 7.32, 6.97], "axis_of_b_in_HSE06": "-0.57 0.63 0.53"}, {"nucleus": "¹³C", "count": 2, "place_Å": "2.55 -2.57 0.79", "from_the_nearest_atom_with_the_most_spin_Å": 1.51, "neighbours": "4 C at 1.51 to 1.56 Å", "spin_on_each_atom": {"HSE06": -0.001, "DD-PBE0": 0.0, "r²SCAN": -0.001, "PBEsol": 0.003}, "spin_in_its_sphere_in_HSE06": {"s": -0.001, "p": -0.003}, "isotropic_a_MHz": {"HSE06": -9.84, "DD-PBE0": -8.59, "r²SCAN": -8.91, "PBEsol": -5.79}, "core's_part_of_a_in_HSE06_MHz": 0.42, "axial_b_MHz": {"HSE06": 1.17, "DD-PBE0": 1.14, "r²SCAN": 1.12, "PBEsol": 1.07}, "principal_values_in_HSE06_MHz": [-11.5, -10.5, -7.51], "axis_of_b_in_HSE06": "-0.54 0.76 0.38"}], "agreement_between_methods": {"about": "Each is against HSE06. The overlap is 1 − Σ|s − s′|/Σ(|s| + |s′|) over all atoms, and is 1 where their spins are the same. The counts and the mean are over the shells above that have a principal value of 5 MHz or more in HSE06, and the mean is of the changes' sizes, in the principal value whose axis lies nearest to that of HSE06's largest.", "DD-PBE0": {"overlap_of_the_atoms'_spins": 0.95, "shells_with_the_same_sign_of_a": "7 of 7", "same_strongest_shell": true, "mean_change_in_the_largest_principal_value_percent": 9}, "r²SCAN": {"overlap_of_the_atoms'_spins": 0.9, "shells_with_the_same_sign_of_a": "7 of 7", "same_strongest_shell": true, "mean_change_in_the_largest_principal_value_percent": 7}, "PBEsol": {"overlap_of_the_atoms'_spins": 0.82, "shells_with_the_same_sign_of_a": "7 of 7", "same_strongest_shell": true, "mean_change_in_the_largest_principal_value_percent": 35}}, "host_crystal": {"space_group": "Fd-3m", "primitive_cell_Å": ["0.0000 1.7799 -1.7799", "-1.7799 -1.7799 0.0000", "0.0000 1.7799 1.7799"], "supercell_matrix": [[-3, 0, 3], [-3, 0, -3], [-3, -6, -3]], "nearest_image_Å": 10.7}, "run_times": ["a rough start in PBEsol or PBEsol+U, an HSE06 relaxation, and the couplings in HSE06 and then in the three other methods, in VASP (216 atoms): 11,036 s on 16 vCPUs (AMD EPYC)."]}